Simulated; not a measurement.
{"material": "amorphous SiO₂/largely crystalline HfO₂ with an oxide layer of 50% Nb and 50% Zr", "family": "dipole layers between amorphous silica and largely crystalline hafnia", "design": {"dopant": "Nb", "codopant": "Zr", "share": 50}, "added_cations_1e14_per_cm2": {"Nb": 3.63, "Zr": 3.63}, "method": "Learned potentials made this structure. NEP89 quenched the two films, and PET-MAD relaxed them, and then, with every mass set to 25 u, melted the middle of the stack at 5000 K, held it at 3200 K for 4.5 ps, cooled it to 1400 K in 9 ps and then to 100 K, and relaxed it. r²SCAN at 500 eV (PAW, Γ point, dipole correction) then relaxed it for up to 12 steps, towards 0.12 eV/Å. Atoms tagged 0 stayed where the potentials put them, and those tagged 2 moved as one body. The undoped stacks' and crystalline oxides' values were calculated beforehand in the DFT code, with the same PAW files. A threshold shift is the vacuum step of a blank, which is the same stack with a layer of HfO₂, less this stack's.", "check_against_measurements": "This method missed its check: for six elements, differences between mean shifts were 0.32 V off, where 0.25 was allowed and predicting no change gives 0.44. That supports a large change's direction, and not its size. The other quantities are unchecked. No measured shift was compared for Nb. No measured shift was compared for Zr.", "limits": "There is no silicon channel, gate metal or fixed charge, and the layer was put at the interface by hand. The potentials have no explicit long-range electrostatics. PET-MAD's energies favour large dipoles more than r²SCAN's do, so it probably exaggerates differences between layers. The slab's free faces can set its gap. The melt's height is fixed by an assumed volume for each oxide, which the added thickness mostly repeats.", "note": "This is one small glass. Its step scatters from glass to glass by 0.6 to 1.2 V, depending on the layer, so only the mean of many is a prediction. A state's shares are as the DFT code divides it among the atoms, and another division would give other shares.", "zero_of_the_shifts": "The blank only adds HfO₂ to HfO₂, which should shift nothing, yet its vacuum step lies 0.26 ± 0.05 V from that of the stack with no layer, for an unknown cause. So the zero of these shifts is unsure by about that much, and those from the blank were mostly more negative than the measured ones. This layer's mean shift is negative from the blank and positive from the stack with no layer, so the calculation doesn't show which way it moves a threshold.", "threshold_shift_of_all_cells_V": {"mean": -0.132, "standard_error": 0.067, "cells": 126, "mean_from_the_stack_with_no_layer": 0.133}, "r2SCAN": {"vacuum_step_hafnia_less_silica_eV": -0.796, "slab_gap_eV": 3.553, "highest_filled_state_shares": {"O": 0.96, "Si": 0.0, "Hf": 0.04, "Zr": 0.0, "Nb": 0.0}, "lowest_empty_state_shares": {"O": 0.33, "Si": 0.01, "Hf": 0.04, "Zr": 0.03, "Nb": 0.59}, "threshold_shift_V": 0.048, "largest_force_left_eV_per_angstrom": 0.072, "dopants": {"Nb": {"effective_coordination_number": 4.47, "oxygen_bond_angstrom": 1.904, "share_of_its_oxygens_on_Si": 0.33, "share_of_its_oxygens_on_Hf": 0.39}, "Zr": {"effective_coordination_number": 4.97, "oxygen_bond_angstrom": 2.051, "share_of_its_oxygens_on_Si": 0.11, "share_of_its_oxygens_on_Hf": 0.63}}, "Si_O_Si_bridges": 44, "oxygens_on_one_Si": 8, "O_O_bonds": 0}, "structure_from_the_learned_potentials": {"cell_angstrom": [10.5, 10.5, 29.0], "elements": "O Si Si O Si Si O O O O O O O O Si Si O Si O O Si O Si O O O O O O O O O Si Si Si Si O Si O O O O O O O O O Si Si Si O O Si O Si Si Si O O Si O Si O O O O O O O O Si O O O O Hf O Hf Hf O O Hf O O Hf O O O O O O O O O Hf O O O O Hf Hf O Hf Hf Hf O O Hf O Hf O O Hf Hf Hf O Hf O Hf Hf O Hf O O O O O O O O O O O O Hf O O Hf O O Hf Hf O O O O Zr O O Nb O Nb O O O O Zr Nb O Zr Nb Zr O O O O O O O O", "tags": "00111101010010011110101010000111100000111001111110000100010111100000100121211221211121122222111212121221122221222221121211111112212111122221121211111111111111111111111111", "positions_angstrom": [[3.792, 8.636, 7.432], [7.759, 6.128, 5.698], [8.642, 0.957, 8.416], [4.729, 9.457, 12.105], [10.246, 8.846, 8.511], [1.723, 9.67, 10.759], [2.529, 9.743, 5.502], [3.958, 5.294, 9.6], [0.84, 8.974, 7.306], [9.652, 7.362, 8.74], [9.82, 1.981, 7.834], [0.315, 0.647, 5.814], [0.41, 9.335, 9.889], [5.934, 2.507, 5.408], [5.158, 8.145, 8.173], [5.153, 0.52, 11.97], [8.015, 3.924, 11.772], [3.181, 1.199, 8.858], [3.904, 1.527, 12.227], [5.305, 6.587, 7.79], [0.994, 0.201, 13.654], [7.894, 6.068, 7.31], [4.802, 5.414, 10.98], [7.062, 10.428, 5.362], [6.436, 3.2, 9.558], [6.581, 5.103, 5.25], [7.075, 1.338, 7.56], [5.059, 8.904, 5.125], [7.426, 7.683, 5.29], [4.997, 8.362, 9.754], [2.572, 8.326, 11.078], [5.535, 0.814, 10.438], [7.386, 4.302, 10.314], [0.003, 4.905, 5.837], [1.467, 10.311, 6.587], [2.9, 5.617, 5.632], [6.392, 8.9, 7.43], [5.436, 4.038, 5.716], [4.42, 4.037, 11.736], [4.462, 6.767, 11.794], [7.818, 1.176, 9.74], [0.161, 3.307, 5.684], [8.515, 2.015, 5.511], [6.369, 5.525, 10.611], [2.34, 10.314, 14.432], [1.164, 10.412, 12.073], [3.105, 2.549, 9.798], [8.97, 4.794, 12.763], [6.157, 1.612, 9.16], [7.073, 1.446, 5.942], [10.377, 5.223, 7.436], [4.625, 1.343, 8.14], [3.629, 8.592, 5.796], [8.648, 4.882, 9.457], [6.535, 8.962, 5.791], [9.963, 1.967, 6.214], [4.356, 5.309, 8.055], [1.985, 3.208, 12.011], [9.2, 5.596, 5.116], [3.402, 2.812, 11.377], [2.811, 0.04, 9.938], [4.192, 8.246, 11.178], [9.074, 9.935, 8.128], [1.372, 5.433, 5.164], [4.016, 4.548, 5.044], [2.956, 5.472, 7.257], [5.168, 4.098, 7.331], [2.117, 0.875, 7.661], [0.003, 4.804, 12.218], [3.246, 7.139, 5.224], [9.157, 5.873, 8.289], [6.295, 0.824, 13.087], [4.281, 7.451, 23.956], [2.928, 1.096, 17.92], [0.784, 10.265, 23.911], [6.02, 10.475, 19.822], [4.338, 9.146, 20.311], [0.783, 3.645, 22.421], [4.284, 8.897, 22.434], [7.51, 3.414, 16.437], [6.036, 5.06, 21.939], [2.34, 5.145, 19.821], [4.092, 6.045, 16.653], [4.218, 3.489, 16.539], [4.283, 3.644, 22.423], [8.038, 0.413, 15.718], [9.364, 3.874, 14.124], [6.035, 10.31, 21.949], [0.782, 5.011, 23.896], [7.781, 10.265, 23.91], [7.785, 5.012, 23.896], [2.534, 5.059, 21.94], [7.794, 3.915, 20.309], [9.08, 5.907, 15.853], [2.671, 10.352, 19.834], [7.781, 2.207, 23.952], [6.31, 6.524, 17.856], [7.781, 7.452, 23.954], [6.051, 1.465, 18.323], [6.032, 6.307, 23.526], [7.843, 7.953, 18.513], [4.281, 2.205, 23.954], [0.783, 8.899, 22.436], [0.948, 2.042, 17.953], [7.723, 2.662, 18.686], [2.534, 2.53, 22.138], [9.533, 7.784, 22.144], [7.783, 8.898, 22.435], [9.532, 10.311, 21.954], [5.963, 5.421, 19.886], [6.032, 7.784, 22.143], [2.532, 10.311, 21.951], [9.532, 6.306, 23.526], [9.531, 1.064, 23.535], [2.533, 6.307, 23.526], [9.552, 9.417, 18.297], [9.539, 5.356, 19.868], [0.783, 2.207, 23.95], [9.571, 0.183, 19.87], [6.032, 1.06, 23.533], [1.866, 6.111, 17.942], [0.785, 7.846, 18.587], [2.437, 3.605, 18.343], [6.024, 9.062, 18.298], [0.669, 3.971, 20.26], [9.156, 4.256, 18.178], [7.78, 1.176, 20.117], [9.532, 2.532, 22.14], [4.287, 10.263, 23.908], [0.678, 1.794, 13.879], [4.284, 5.011, 23.896], [0.833, 6.499, 20.179], [7.674, 6.491, 20.033], [0.81, 9.158, 20.255], [4.457, 7.74, 17.953], [9.534, 5.059, 21.938], [6.031, 2.532, 22.14], [7.782, 3.646, 22.421], [2.534, 7.785, 22.144], [4.216, 3.893, 20.274], [4.337, 2.578, 18.628], [2.533, 1.062, 23.534], [7.821, 9.169, 20.224], [0.783, 7.451, 23.955], [4.913, 0.519, 15.732], [0.974, 1.118, 19.769], [7.687, 7.112, 14.727], [6.384, 5.728, 14.911], [9.548, 6.84, 18.429], [0.911, 3.627, 13.447], [8.48, 6.283, 13.095], [9.222, 4.174, 16.212], [4.179, 6.371, 19.556], [4.061, 8.561, 16.211], [8.329, 8.326, 16.367], [10.242, 9.856, 14.306], [5.75, 4.849, 16.538], [6.477, 0.052, 14.843], [9.47, 1.674, 18.315], [2.549, 4.755, 16.543], [9.853, 9.611, 16.178], [3.065, 10.192, 16.258], [2.636, 8.951, 18.294], [5.985, 3.991, 18.463], [2.003, 4.619, 14.546], [0.561, 3.519, 16.46], [4.263, 1.162, 20.093], [0.735, 0.49, 16.681], [0.602, 8.319, 16.488], [6.602, 8.776, 14.341]]}, "structure_after_r2SCAN": {"cell_angstrom": [10.5, 10.5, 29.0], "elements": "O Si Si O Si Si O O O O O O O O Si Si O Si O O Si O Si O O O O O O O O O Si Si Si Si O Si O O O O O O O O O Si Si Si O O Si O Si Si Si O O Si O Si O O O O O O O O Si O O O O Hf O Hf Hf O O Hf O O Hf O O O O O O O O O Hf O O O O Hf Hf O Hf Hf Hf O O Hf O Hf O O Hf Hf Hf O Hf O Hf Hf O Hf O O O O O O O O O O O O Hf O O Hf O O Hf Hf O O O O Zr O O Nb O Nb O O O O Zr Nb O Zr Nb Zr O O O O O O O O", "tags": "00111101010010011110101010000111100000111001111110000100010111100000100121211221211121122222111212121221122221222221121211111112212111122221121211111111111111111111111111", "positions_angstrom": [[3.792, 8.636, 7.432], [7.759, 6.128, 5.698], [8.628, 0.96, 8.409], [4.635, 9.433, 12.077], [10.225, 8.849, 8.486], [1.695, 9.611, 10.736], [2.529, 9.743, 5.502], [3.948, 5.28, 9.594], [0.84, 8.974, 7.306], [9.636, 7.368, 8.721], [9.82, 1.981, 7.834], [0.315, 0.647, 5.814], [0.379, 9.341, 9.856], [5.934, 2.507, 5.408], [5.158, 8.145, 8.173], [5.091, 0.488, 11.974], [7.883, 3.739, 11.7], [3.174, 1.182, 8.868], [3.846, 1.498, 12.228], [5.305, 6.587, 7.79], [0.814, -0.013, 13.652], [7.894, 6.068, 7.31], [4.787, 5.378, 10.977], [7.062, 10.428, 5.362], [6.406, 3.197, 9.472], [6.581, 5.103, 5.25], [7.075, 1.338, 7.56], [5.059, 8.904, 5.125], [7.426, 7.683, 5.29], [5.001, 8.356, 9.751], [2.544, 8.254, 10.987], [5.525, 0.818, 10.458], [7.35, 4.268, 10.261], [0.003, 4.905, 5.837], [1.467, 10.311, 6.587], [2.9, 5.617, 5.632], [6.392, 8.9, 7.43], [5.436, 4.038, 5.716], [4.404, 3.999, 11.725], [4.448, 6.739, 11.775], [7.804, 1.17, 9.733], [0.161, 3.307, 5.684], [8.515, 2.015, 5.511], [6.35, 5.496, 10.592], [2.13, 10.066, 14.457], [1.091, 10.253, 12.074], [3.08, 2.527, 9.807], [8.787, 4.573, 12.764], [6.136, 1.601, 9.163], [7.073, 1.446, 5.942], [10.377, 5.223, 7.436], [4.625, 1.343, 8.14], [3.629, 8.592, 5.796], [8.634, 4.88, 9.455], [6.535, 8.962, 5.791], [9.963, 1.967, 6.214], [4.356, 5.309, 8.055], [1.94, 3.189, 12.033], [9.2, 5.596, 5.116], [3.354, 2.792, 11.393], [2.779, 0.022, 9.944], [4.158, 8.206, 11.148], [9.057, 9.941, 8.098], [1.372, 5.433, 5.164], [4.016, 4.548, 5.044], [2.956, 5.472, 7.257], [5.168, 4.098, 7.331], [2.117, 0.875, 7.661], [-0.184, 4.624, 12.208], [3.246, 7.139, 5.224], [9.157, 5.873, 8.289], [6.182, 0.715, 13.154], [3.951, 7.092, 23.935], [2.625, 0.774, 17.906], [0.454, 9.906, 23.89], [5.714, 10.132, 19.808], [4.016, 8.787, 20.28], [0.453, 3.286, 22.4], [3.954, 8.538, 22.413], [7.199, 3.06, 16.364], [5.705, 4.701, 21.918], [2.027, 4.808, 19.816], [3.796, 5.698, 16.712], [3.906, 3.166, 16.507], [3.952, 3.286, 22.402], [7.82, 0.097, 15.776], [9.155, 3.612, 14.085], [5.705, 9.951, 21.928], [0.452, 4.652, 23.875], [7.451, 9.906, 23.889], [7.455, 4.653, 23.875], [2.203, 4.7, 21.919], [7.457, 3.571, 20.287], [8.718, 5.561, 15.843], [2.355, 10.011, 19.824], [7.45, 1.848, 23.931], [6.014, 6.193, 17.848], [7.45, 7.093, 23.933], [5.742, 1.12, 18.317], [5.702, 5.948, 23.505], [7.544, 7.614, 18.484], [3.951, 1.846, 23.933], [0.453, 8.54, 22.415], [0.648, 1.717, 17.962], [7.412, 2.307, 18.673], [2.204, 2.172, 22.118], [9.203, 7.425, 22.123], [7.453, 8.539, 22.414], [9.202, 9.952, 21.933], [5.669, 5.068, 19.868], [5.702, 7.425, 22.122], [2.202, 9.952, 21.93], [9.202, 5.947, 23.505], [9.201, 0.705, 23.514], [2.202, 5.948, 23.505], [9.255, 9.088, 18.257], [9.22, 5.017, 19.85], [0.453, 1.848, 23.93], [9.26, -0.167, 19.849], [5.702, 0.701, 23.512], [1.552, 5.784, 17.946], [0.471, 7.505, 18.565], [2.136, 3.272, 18.35], [5.726, 8.725, 18.298], [0.339, 3.619, 20.227], [8.802, 3.93, 18.154], [7.467, 0.838, 20.105], [9.202, 2.173, 22.119], [3.957, 9.904, 23.887], [0.534, 1.594, 13.82], [3.954, 4.652, 23.875], [0.52, 6.158, 20.166], [7.366, 6.154, 20.018], [0.478, 8.808, 20.235], [4.16, 7.404, 17.981], [9.204, 4.7, 21.917], [5.701, 2.173, 22.119], [7.452, 3.287, 22.4], [2.203, 7.426, 22.123], [3.913, 3.536, 20.256], [4.032, 2.238, 18.611], [2.203, 0.703, 23.513], [7.528, 8.83, 20.196], [0.453, 7.092, 23.934], [4.685, 0.178, 15.756], [0.668, 0.766, 19.756], [7.377, 6.835, 14.726], [6.035, 5.482, 14.892], [9.243, 6.499, 18.413], [0.73, 3.436, 13.408], [8.238, 6.034, 13.112], [8.906, 3.833, 16.192], [3.869, 6.012, 19.558], [3.795, 8.215, 16.23], [8.05, 8.012, 16.342], [10.042, 9.651, 14.272], [5.447, 4.525, 16.508], [6.262, -0.19, 14.859], [9.172, 1.347, 18.321], [2.241, 4.436, 16.561], [9.595, 9.309, 16.139], [2.819, 9.856, 16.274], [2.317, 8.624, 18.271], [5.677, 3.651, 18.424], [1.693, 4.45, 14.585], [0.251, 3.195, 16.479], [3.946, 0.812, 20.072], [0.447, 0.158, 16.688], [0.312, 7.984, 16.446], [6.354, 8.554, 14.313]]}, "run_times": ["melt and quench of 2 cells with the learned potential PET-MAD, 64 runs (170 atoms): 2,002 to 7,638 s each on 4 vCPUs (AMD EPYC, Intel Xeon).", "r²SCAN relaxation, 128 runs (170 atoms): 120 to 1,322 s each on 16 vCPUs (AMD EPYC, Intel Xeon).", "HSE06 single point, 4 runs (170 atoms): 693 to 792 s each on 16 vCPUs (AMD EPYC)."]}